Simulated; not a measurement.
{"formula": "CsMo3I3Cl4", "space_group": "P-31c", "property": "refractive index and optical absorption", "method": {"name": "r²SCAN+U+rVV10 by independent particles, moved to HSE06's gap, without excitons, local fields, phonons or spin–orbit coupling", "program": "dft", "known_error": "In our tests on 54 crystals with direct gaps over 1.2 eV, it missed the refractive index measured below the gap by 3% on average, while Abbe numbers were about a quarter too high, and absorption near the edge was often only half the measured."}, "notes": ["If p, d or f levels of I form a band edge, spin–orbit coupling mixes them, which can brighten a weak or forbidden transition, though not one that parity forbids.", "The onsets share the error of HSE06's gap. We have no test on such crystals, and in our tests on other compounds of early transition metals HSE06 was usually wider than the measured gap, mostly an edge of absorption, by 0.4 to 1.0 eV.", "The remaining notes are on the crystal's structure and ground state.", "A U works against bonds between atoms of Mo or W, and favours moments in their place. There are such bonds in this crystal, whose energy above the hull may therefore be much too high, unless the competing phases have them too.", "In our tests on five chlorides and bromides, the gap in r²SCAN with a U was up to 1.5 eV too narrow.", "With spin–orbit coupling a gap in r²SCAN+U+rVV10 is usually too narrow, so it needn't be nearer the real one than the gap without."], "caution": "Some of these results are doubtful; see the notes after them.", "values": {"refractive_index_at_long_wavelengths": 2.24, "electronic_permittivity": 5.0, "refractive_index_at_589_nm": 2.38, "refractive_index_at_589_nm_by_polarisation": {"across c": 2.39, "along c": 2.36}, "birefringence_at_long_wavelengths": 0.026, "birefringence_at_589_nm": 0.032, "abbe_number": 11, "onset_of_direct_absorption_at_1_per_μm_eV": 3.53, "onset_above_band_gap_eV": 0.02, "onset_of_direct_absorption_at_10_per_μm_eV": 3.7, "direct_absorption_at_589_nm_per_μm": 0, "efficiency_of_an_ideal_solar_cell_0.5_μm_thick_by_direct_absorption_percent": 1.1}, "structure": {"cell": {"a": 10.381, "c": 15.657}, "sites": [["Cs", "2b", 0, 0, 0], ["Cs", "2c", "1/3", "2/3", 0.25], ["Mo", "12i", 0.1876, 0.5226, 0.6823], ["I", "12i", 0.0495, 0.3582, 0.0856], ["Cl", "4f", "1/3", "2/3", 0.5562], ["Cl", "12i", 0.0583, 0.3865, 0.816]], "relaxed_in": "r²SCAN+U+rVV10 (U = 2.7 eV on Mo)", "starting_structure": "a calculated one from the Materials Cloud three-dimensional crystals database, as copied in the data set Massive Atomic Diversity"}, "ground_state": {"method": "r²SCAN+U+rVV10", "program": "dft", "energy_above_hull_meV_per_atom": 280, "magnetic_order": "none"}, "notes_on_the_results": {"notes": ["Every transition is moved up by 0.84 eV, which makes the least direct gap 3.51 eV, as in HSE06. That is also its band gap.", "The transition across r²SCAN+U+rVV10's least direct gap, at Γ, is weak: its Kane energy 2|p|²/m is 0.01 eV, as a mean over polarisations (0.02 across c and 0.00 along c). Several states lie at each end, and the Kane energy is summed over those at one end. The first transition at that point whose mean Kane energy is 1 eV or more lies 0.18 eV higher.", "The polarisations' onsets lie close together: their spread, from where one reaches 1 per μm to where all do, is 0.02 eV.", "Up to 11 eV, the mean ε₂, smoothed by 0.1 eV, has 6 peaks, of which the lowest in energy and the most prominent are 9.7 at 4.2 eV, 6.1 at 6.0 eV, 6.5 at 8.3 eV and 5.2 at 9.3 eV.", "Spin–orbit coupling, which is left out, narrows the least direct gap by 0.21 eV, and may move the onsets by as much.", "The remaining notes are on the crystal's structure and ground state.", "The lowest calculated mixture of competing phases rests on the fitted energy of Mo, with which that metal's compounds are usually off by 0.1 eV for each of its atoms, and seldom by over 0.3. Alloys and other metal-rich compounds of Mo are left out in r²SCAN+U+rVV10, and one of them might lower the mixture.", "The ground state's band edges weren't searched for again with spin–orbit coupling, so its gap with that may be too wide."]}, "run_times": {"this_property": ["HSE06 single point with band energies (44 atoms, 3 k-points, bands at 3 k-points): 65 s on 32 vCPUs (AMD EPYC).", "r²SCAN+U+rVV10 single point with independent-particle optics (44 atoms, 48 k-points, 570 bands, k·p interpolation between the k-points): 2.5 min on 16 vCPUs (AMD EPYC).", "r²SCAN+U+rVV10 single point with independent-particle optics (44 atoms, 48 k-points, 1 k-point for the optics, 161 empty bands): 95 s on 16 vCPUs (AMD EPYC).", "Together these used 99 vCPU-minutes."]}}